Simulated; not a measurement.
{"material": "GaN with Zn on 8.33% of the cation sites and Nb on 4.17% of the cation sites, stress-free", "series": ["GaN with 4 X on cation sites and 2 Nb on cation sites, in a cell of 48 formula units, stress-free: the element X changes", "GaN with 2n Zn on cation sites and n Nb on cation sites, in a cell of 48 formula units, stress-free: the number n changes", "GaN with 4 Zn on cation sites and 2 X on cation sites, in a cell of 48 formula units, stress-free: the element X changes"], "method": "Plane-wave PAW DFT in our DFT code, with static nuclei, in a neutral periodic cell of 48 formula units, Ga42Zn4Nb2N48. Structures were searched with the learned potential PET-MAD, which also proposed the steps, and relaxed on r²SCAN+rVV10's forces at the k-point (¼, ¼, ¼). Values in r²SCAN, PBEsol and LDA are each relaxed again in that functional, on its own lattice, and HSE06's are single points on the r²SCAN+rVV10 structures. Energies, gaps and charges are taken on four k-points that include Γ, after a search for lower electronic states, which also tries spin in the main method, and in the others if the gap is narrow. A gap is between the last filled and the first empty level there, a defect's included. The smooth cutoff is centred at 570 eV, or 510 eV in HSE06. The cell's size and c/a are free, and it keeps its hexagonal or cubic shape. The cations are in one fixed quasi-random arrangement. Coordinations are Hoppe's effective ones, with their weighted bond lengths. The layered structure is the wurtzite's own cell, relaxed with each column's mean buckling held at zero, so it needn't be a minimum. Rock salt and zinc blende have a quasi-random arrangement of their own. Two cells' levels are lined up by the mean electrostatic potential at their N atoms. There is no vibrational, surface or interface energy.", "known_errors": ["The checks against measurements give mean differences, for r²SCAN+rVV10 unless another method is named. Our marks were set beforehand. A value's is in brackets, and changes between compositions or stresses have to be within 50% of their size, with 80% going the right way.", "The lattice constant a, against AlScN and GaScN films: 0.8% off on 13 values (mark 1%); the changes are 31% off; 9 of 9 go the right way. This met our marks.", "The ratio c/a, against AlScN, AlBN, GaScN and ZnMgO films: 0.9% off on 20 values (mark 1.5%); the changes are 33% off; 12 of 12 go the right way. This met our marks.", "The HSE06 gap, against AlScN, AlBN, AlYN and ZnMgO films: 12% off on 13 values (mark 10%); the changes are 39% off; 7 of 8 go the right way. This missed our marks.", "The dopant's share past which rock salt is lower than wurtzite, against where it first appears in films: 33% off on 4 values (mark 25%). This missed our marks. It's 49% against 35 to 40% in AlScN, 37% against 58% in ZnMgO, and 19% against 30% in AlCrN.", "Other dopants weren't checked, nor the effects of vacancies or strain.", "VASP's r²SCAN+rVV10 differs by 1% on 7 energies (of 339 meV per formula unit on average).", "In undoped crystals, on 33 energies (of 350 meV per formula unit on average), the differences from the RPA are 3% for r²SCAN+rVV10, 5% for r²SCAN, 9% for PBEsol, 6% for LDA and 4% for HSE06.", "A doped cell's stress-free phases are searched twice, the second time harder. So a lower form may remain.", "Another quasi-random arrangement of the dopants changed 36 energies between phases by 5% on average, and 27 meV per formula unit at most."], "energy_over_the_wurtzite_phase_meV_per_formula_unit": {"layered hexagonal (held flat)": {"r²SCAN+rVV10": 413.0, "r²SCAN": 418.6, "PBEsol": 391.7, "LDA": 407.1, "HSE06": 413.2, "methods_agree_on_the_sign": "yes"}, "rock salt": {"r²SCAN+rVV10": 792.5, "r²SCAN": 847.6, "PBEsol": 762.5, "LDA": 778.8, "HSE06": 853.6, "methods_agree_on_the_sign": "yes"}, "zinc blende": {"r²SCAN+rVV10": 48.9, "r²SCAN": 48.9, "PBEsol": 44.6, "LDA": 45.2, "HSE06": 54.9, "methods_agree_on_the_sign": "yes"}}, "lowest_of_these": {"r²SCAN+rVV10": "wurtzite", "r²SCAN": "wurtzite", "PBEsol": "wurtzite", "LDA": "wurtzite", "HSE06": "wurtzite"}, "changes": {"from": "GaN, stress-free", "the layered hexagonal (held flat) phase's energy over the wurtzite phase's, in meV per formula unit": {"r²SCAN+rVV10": -77.2, "r²SCAN": -76.8, "PBEsol": -76.4, "LDA": -79.9, "HSE06": -76.5, "methods_agree_on_the_sign": "yes"}, "the rock salt phase's energy over the wurtzite phase's, in meV per formula unit": {"r²SCAN+rVV10": -98.8, "r²SCAN": -99.5, "PBEsol": -98.0, "LDA": -101.8, "HSE06": -101.5, "methods_agree_on_the_sign": "yes"}, "the zinc blende phase's energy over the wurtzite phase's, in meV per formula unit": {"r²SCAN+rVV10": 35.2, "r²SCAN": 34.9, "PBEsol": 33.0, "LDA": 34.4, "HSE06": 36.0, "methods_agree_on_the_sign": "yes"}, "the wurtzite phase's gap, in eV": {"r²SCAN+rVV10": -0.26, "r²SCAN": -0.25, "PBEsol": -0.23, "LDA": -0.26, "HSE06": -0.25, "methods_agree_on_the_sign": "yes"}, "the wurtzite phase's last filled and first empty levels, in eV": {"HSE06": [0.26, 0.01]}}, "phases": {"wurtzite": {"search": "PET-MAD relaxed 51 starts, of which 51 kept this phase, and r²SCAN+rVV10 refined 2.", "r²SCAN+rVV10": {"a_A": 3.195, "c_A": 5.191, "c_over_a": 1.625, "mean_u": 0.3771, "least_and_most_buckling_of_a_column_A": [0.58, 0.66], "volume_per_cation_site_A3": 22.95, "by_element": {"Ga": {"coordination": 4.0, "bond_A": 1.945, "bader_charge_e": 1.67}, "Zn": {"coordination": 4.0, "bond_A": 2.019, "bader_charge_e": 1.12}, "Nb": {"coordination": 3.9, "bond_A": 1.946, "bader_charge_e": 2.37}, "N": {"coordination": 4.0, "bond_A": 1.951, "bader_charge_e": -1.65}}}, "r²SCAN": {"a_A": 3.202, "c_A": 5.202}, "PBEsol": {"a_A": 3.199, "c_A": 5.201}, "LDA": {"a_A": 3.169, "c_A": 5.155}, "gap_eV": {"r²SCAN+rVV10": 2.11, "r²SCAN": 2.11, "PBEsol": 1.66, "LDA": 1.87, "HSE06": 3.01}}, "layered hexagonal (held flat)": {"r²SCAN+rVV10": {"a_A": 3.316, "c_A": 4.728, "c_over_a": 1.426, "mean_u": 0.5, "least_and_most_buckling_of_a_column_A": [0.0, 0.0], "volume_per_cation_site_A3": 22.51, "by_element": {"Ga": {"coordination": 3.5, "bond_A": 1.938, "bader_charge_e": 1.7}, "Zn": {"coordination": 3.3, "bond_A": 1.991, "bader_charge_e": 1.15}, "Nb": {"coordination": 3.9, "bond_A": 1.972, "bader_charge_e": 2.39}, "N": {"coordination": 3.5, "bond_A": 1.944, "bader_charge_e": -1.68}}}, "r²SCAN": {"a_A": 3.316, "c_A": 4.772}, "PBEsol": {"a_A": 3.319, "c_A": 4.747}, "LDA": {"a_A": 3.291, "c_A": 4.695}, "gap_eV": {"r²SCAN+rVV10": 1.81, "r²SCAN": 1.78, "PBEsol": 1.34, "LDA": 1.56, "HSE06": 2.62}, "last_filled_and_first_empty_levels'_shifts_from_the_wurtzite_phase_eV": {"HSE06": [0.37, -0.02]}}, "rock salt": {"search": "PET-MAD relaxed 51 starts, of which 51 kept this phase, and r²SCAN+rVV10 refined 2.", "r²SCAN+rVV10": {"a_A": 4.236, "volume_per_cation_site_A3": 19.0, "by_element": {"Ga": {"coordination": 5.9, "bond_A": 2.106, "bader_charge_e": 1.75}, "Nb": {"coordination": 5.6, "bond_A": 2.087, "bader_charge_e": 2.5}, "Zn": {"coordination": 5.9, "bond_A": 2.189, "bader_charge_e": 1.22}, "N": {"coordination": 5.9, "bond_A": 2.111, "bader_charge_e": -1.74}}}, "r²SCAN": {"a_A": 4.246}, "PBEsol": {"a_A": 4.245}, "LDA": {"a_A": 4.207}, "gap_eV": {"r²SCAN+rVV10": 1.17, "r²SCAN": 1.17, "PBEsol": 0.6, "LDA": 0.59, "HSE06": 2.02}, "last_filled_and_first_empty_levels'_shifts_from_the_wurtzite_phase_eV": {"HSE06": [0.15, -0.84]}}, "zinc blende": {"search": "PET-MAD relaxed 51 starts, of which 51 kept this phase, and r²SCAN+rVV10 refined 2.", "r²SCAN+rVV10": {"a_A": 4.514, "volume_per_cation_site_A3": 23.0, "by_element": {"Ga": {"coordination": 3.9, "bond_A": 1.944, "bader_charge_e": 1.65}, "Nb": {"coordination": 4.0, "bond_A": 1.948, "bader_charge_e": 2.36}, "Zn": {"coordination": 3.9, "bond_A": 2.016, "bader_charge_e": 1.1}, "N": {"coordination": 3.9, "bond_A": 1.951, "bader_charge_e": -1.63}}}, "r²SCAN": {"a_A": 4.524}, "PBEsol": {"a_A": 4.521}, "LDA": {"a_A": 4.479}, "gap_eV": {"r²SCAN+rVV10": 1.33, "r²SCAN": 1.34, "PBEsol": 0.94, "LDA": 1.03, "HSE06": 2.22}, "last_filled_and_first_empty_levels'_shifts_from_the_wurtzite_phase_eV": {"HSE06": [0.54, -0.26]}}}, "r²SCAN+rVV10_structure_of_the_wurtzite_phase": {"cell_A": [[9.585, 0.0, 0.0], [0.0, 11.068, 0.0], [0.0, 0.0, 10.383]], "fractional_positions": {"Ga": "0.0000 0.0019 0.0004; 0.1664 0.2489 0.0004; 0.9990 0.1680 0.2502; 0.1633 0.4153 0.2524; 0.0015 0.0013 0.4990; 0.1675 0.2505 0.4979; 0.9995 0.1673 0.7491; 0.1621 0.4122 0.7516; 0.9997 0.4986 0.0016; 0.1625 0.7525 0.0025; 0.0062 0.6630 0.2513; 0.1671 0.9186 0.2523; 0.9992 0.4968 0.5004; 0.1649 0.7529 0.4937; 0.9960 0.6635 0.7498; 0.1661 0.9225 0.7512; 0.3328 0.0017 0.9996; 0.4999 0.2496 0.0001; 0.3321 0.1679 0.2519; 0.4964 0.4115 0.2539; 0.4988 0.2487 0.4996; 0.3344 0.1664 0.7488; 0.3332 0.4937 0.0042; 0.5017 0.7529 0.9974; 0.3281 0.6639 0.2539; 0.4987 0.9236 0.2529; 0.4975 0.7553 0.4955; 0.5007 0.9235 0.7502; 0.6673 0.0019 0.0001; 0.8329 0.2489 0.0006; 0.6680 0.1678 0.2506; 0.6670 0.0013 0.4996; 0.8334 0.2502 0.4994; 0.6651 0.1678 0.7487; 0.8323 0.4155 0.7489; 0.6656 0.4964 0.9949; 0.8360 0.7519 0.9947; 0.8351 0.9231 0.2518; 0.6673 0.4921 0.5043; 0.8383 0.7528 0.5010; 0.6727 0.6644 0.7496; 0.8341 0.9189 0.7498", "Zn": "0.3325 0.0023 0.5007; 0.5034 0.4119 0.7514; 0.3329 0.4964 0.4951; 0.8395 0.4120 0.2536", "Nb": "0.3331 0.6659 0.7459; 0.6678 0.6658 0.2477", "N": "0.0011 0.9998 0.1876; 0.1658 0.2497 0.1872; 0.9991 0.1660 0.4383; 0.1597 0.4147 0.4374; 0.9997 0.0003 0.6882; 0.1665 0.2491 0.6880; 0.0000 0.1666 0.9371; 0.1660 0.4160 0.9390; 0.0049 0.5034 0.1856; 0.1679 0.7512 0.1883; 0.9991 0.6653 0.4389; 0.1603 0.9153 0.4367; 0.0003 0.4995 0.6902; 0.1632 0.7510 0.6885; 0.0004 0.6667 0.9375; 0.1657 0.9163 0.9395; 0.3329 0.0003 0.1875; 0.5004 0.2482 0.1880; 0.3325 0.1725 0.4356; 0.5062 0.4141 0.4377; 0.3328 0.9985 0.6956; 0.4994 0.2440 0.6858; 0.3329 0.1670 0.9387; 0.4988 0.4162 0.9456; 0.3328 0.4996 0.1912; 0.4979 0.7505 0.1876; 0.3334 0.6729 0.4397; 0.5071 0.9160 0.4365; 0.3252 0.5046 0.6959; 0.5047 0.7507 0.6872; 0.3327 0.6661 0.9377; 0.5005 0.9168 0.9392; 0.6668 0.9989 0.1875; 0.8329 0.2441 0.1854; 0.6679 0.1657 0.4380; 0.8332 0.4162 0.4452; 0.6683 0.9994 0.6885; 0.8331 0.2491 0.6890; 0.6660 0.1663 0.9372; 0.8334 0.4163 0.9384; 0.6603 0.5044 0.1865; 0.8363 0.7510 0.1871; 0.6679 0.6656 0.4360; 0.8336 0.9166 0.4385; 0.6714 0.5036 0.6889; 0.8347 0.7518 0.6883; 0.6673 0.6673 0.9400; 0.8336 0.9174 0.9384"}}, "run_times": ["one phase's search with PET-MAD, and its r²SCAN+rVV10 relaxations in our DFT code, 6 runs (96 atoms): 143 to 504 s each on 8 vCPUs (AMD EPYC, Intel Xeon).", "one route's r²SCAN+rVV10 relaxations and elastic bands in our DFT code, with starts and steps from PET-MAD (96 atoms): 1,420 s on 8 vCPUs (Intel Xeon).", "r²SCAN+rVV10 single points in our DFT code, with a search for lower electronic states and Bader charges (96 atoms): 1,913 s on 8 vCPUs (Intel Xeon).", "the phases, bands and saddle relaxed again in r²SCAN, in our DFT code, with steps from PET-MAD (96 atoms): 1,093 s on 8 vCPUs (Intel Xeon).", "r²SCAN single points in our DFT code, with a search for lower electronic states (96 atoms): 483 s on 8 vCPUs (Intel Xeon).", "the phases, bands and saddle relaxed again in PBEsol, in our DFT code, with steps from PET-MAD (96 atoms): 1,024 s on 8 vCPUs (Intel Xeon).", "PBEsol single points in our DFT code, with a search for lower electronic states (96 atoms): 255 s on 8 vCPUs (Intel Xeon).", "the phases, bands and saddle relaxed again in LDA, in our DFT code, with steps from PET-MAD (96 atoms): 2,071 s on 8 vCPUs (Intel Xeon).", "LDA single points in our DFT code, with a search for lower electronic states (96 atoms): 322 s on 8 vCPUs (Intel Xeon).", "HSE06 single points in our DFT code, with a search for lower electronic states (96 atoms): 2,904 s on 16 vCPUs (Intel Xeon)."]}